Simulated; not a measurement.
{"formula": "Ba2BiTaO6", "space_group": "R-3", "property": "Seebeck coefficient against doping and temperature", "of": {"carriers": "holes"}, "method": {"name": "Boltzmann equation at a constant relaxation time, on HSE06's bands with spin–orbit coupling, as our own script fitted them to its levels and r²SCAN's", "program": "The DFT code and BoltzTraP2 26.3.1", "known_error": "In our only tests with gaps over 1 eV in r²SCAN, on three oxides and TiCoSb, whose gaps reach 2.2 eV, it fell short of all 14 measured coefficients, typically by a third."}, "notes": ["BoltzTraP2 interpolated the bands from 245 k-points that symmetry leaves distinct, and misses further points near the edges by about 1 meV.", "Each mass is that of one parabolic band with as many holes and the same conductivity or Seebeck coefficient.", "The values without an axis are for grains of all orientations side by side.", "While one sign of carrier conducts, the coefficient depends on how the relaxation time changes with energy, and not on its length. The second set of values has scattering in proportion to the density of states, which in doped crystals missed measurements by more, nearly always falling short, and sometimes had the wrong sign.", "The highest power factor is sought among the dopings of 10¹⁷ to 10²¹ per cm³ that give the coefficient the carriers' own sign, and leave the Fermi level within 0.5 eV of the gap.", "Doping only moves the Fermi level in the static crystal's bands, which is crude at 10²¹ per cm³. Phonon drag and polarons are left out, and whether the crystal can be so doped or so heated isn't calculated.", "The remaining notes are on the crystal's structure and ground state.", "With spin–orbit coupling a gap in r²SCAN is usually too narrow, so it needn't be nearer the real one than the gap without."], "values": {"net_doping_per_cm3": [1e+18, 1e+19, 1e+20, 1e+21], "seebeck_coefficient_microvolt_per_K": {"300 K": [484, 292, 127, 39], "600 K": [591, 394, 208, 78], "900 K": [654, 456, 265, 110]}, "seebeck_coefficient_with_scattering_by_density_of_states_microvolt_per_K": {"300 K": [374, 195, 77, 3], "600 K": [504, 310, 139, 19], "900 K": [571, 374, 187, 43]}, "seebeck_coefficient_by_axis_microvolt_per_K": {"a": {"300 K": [478, 287, 125, 39], "600 K": [588, 391, 206, 78], "900 K": [652, 454, 263, 109]}, "c": {"300 K": [498, 304, 131, 40], "600 K": [597, 400, 212, 80], "900 K": [658, 461, 268, 112]}}, "conductivity_over_relaxation_time_1e18_per_ohm_m_s": {"300 K": [0.068, 0.67, 6.4, 47], "600 K": [0.061, 0.61, 5.9, 45], "900 K": [0.054, 0.54, 5.3, 42]}, "conductivity_over_relaxation_time_by_axis_1e18_per_ohm_m_s": {"a": {"300 K": [0.073, 0.72, 6.7, 49], "600 K": [0.064, 0.64, 6.1, 47], "900 K": [0.057, 0.56, 5.5, 44]}, "c": {"300 K": [0.056, 0.57, 5.8, 45], "600 K": [0.055, 0.55, 5.4, 43], "900 K": [0.05, 0.5, 4.9, 40]}}, "fermi_level_below_the_valence_band_top_eV": {"300 K": [-0.07, 0.0, 0.09, 0.3], "600 K": [-0.21, -0.09, 0.05, 0.29], "900 K": [-0.38, -0.2, -0.01, 0.26]}, "conductivity_mass_in_electron_masses": {"300 K": [0.42, 0.42, 0.44, 0.59], "600 K": [0.46, 0.46, 0.48, 0.62], "900 K": [0.52, 0.52, 0.54, 0.66]}, "seebeck_mass_in_electron_masses": {"300 K": [0.93, 0.96, 1.0, 1.3], "600 K": [1.1, 1.1, 1.1, 1.4], "900 K": [1.2, 1.2, 1.2, 1.3]}, "highest_power_factor_over_relaxation_time_1e10_W_per_m_K2_s": {"300 K": 10, "600 K": 29, "900 K": 53}, "doping_at_that_power_factor_per_cm3": {"300 K": 1e+20, "600 K": 3e+20, "900 K": 6e+20}, "seebeck_coefficient_at_that_power_factor_microvolt_per_K": {"300 K": 127, "600 K": 126, "900 K": 135}, "gap_of_these_bands_eV": 2.98}, "structure": {"cell": {"a": 6.094, "c": 14.717}, "sites": [["Ba", "6c", 0, 0, 0.2511], ["Bi", "3a", 0, 0, 0], ["Ta", "3b", 0, 0, 0.5], ["O", "18f", 0.03, 0.4618, 0.2445]], "relaxed_in": "r²SCAN", "starting_structure": "a calculated one from the Materials Project"}, "ground_state": {"method": "r²SCAN", "program": "dft", "energy_above_hull_meV_per_atom": 10, "magnetic_order": "none"}, "notes_on_the_results": {"notes": ["The bands are r²SCAN's, corrected by a fit to HSE06's own levels at 51 k-points. Near the edges the fit misses a point that is left out of it by about 1 meV, on average.", "The bands have a gap of 2.98 eV, against a gap of 2.32 eV in r²SCAN with spin–orbit coupling.", "Within 0.3 eV of their top, the valence bands have maxima at the zone-boundary point k = (0, 0, 1.5) (one valley) and at the zone-boundary point k = (0.5, 0, 0.5) (3 valleys, 0.03 eV lower). Here k is in the reciprocal axes of the conventional cell. Valleys with a barrier of under 15 meV between them count as one.", "The remaining notes are on the crystal's structure and ground state.", "Without spin–orbit coupling, a wide gap in r²SCAN of an oxide of Bi is typically within about 10% of the measured edge of absorption."]}, "run_times": {"this_property": ["r²SCAN+SOC single point with band energies, 4 runs (10 atoms, 4×4×4 k-mesh): from 7 s (bands at 6 k-points) to 27 s (bands at 105 k-points) on 16 vCPUs (AMD EPYC), summing to 72 s.", "Gaussian-process model of a hybrid's correction to the bands, 3 runs: 1 to 2 s each on 4 vCPUs, summing to 5 s.", "HSE06+SOC single point with band energies, 2 runs (10 atoms, 3×3×3 k-mesh, light settings): 79 s (bands at 20 k-points) and 2.1 min (bands at 25 k-points) on 16 vCPUs (AMD EPYC).", "BoltzTraP2, band interpolation and Boltzmann transport (10 atoms, 3 bands, 245 irreducible k-points): 6 s on 4 vCPUs (AMD EPYC).", "BoltzTraP2, band interpolation and search for valleys (10 atoms, 3 bands, 245 irreducible k-points): 4 s on 4 vCPUs (AMD EPYC).", "Together these used 76 vCPU-minutes."]}}